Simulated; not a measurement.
{"formula": "CsTlPbBi2", "space_group": "I-4m2", "property": "orbital make-up of the electronic states", "method": {"name": "r²SCAN+rVV10, with Löwdin's projections of the states", "program": "our DFT code", "known_error": "In our tests on 61 crystals, our DFT code and VASP agreed within 0.05 eV on a centre and 1 point on a share nine times in ten, but another choice of orbitals often changes a share by 10 to 60% of itself, and typically moves a centre by 0.1 eV, or by 0.3 for an early metal's d and 0.7 for a metal's p."}, "notes": ["Our DFT code projects the states on free atoms' orbitals, made orthogonal by Löwdin's method, and our own script averages over energy, so counts and shares are approximate.", "A shell's centre is the mean energy of the middle 80% of its filled states, over all its element's atoms, and its marks are the means around their 10% and 90% points. Its count includes its share of the bonds, so a formally empty shell has one too.", "Energies are from the Fermi level, and states are counted down to −17 eV. A shell may have gaps between its marks, so its centre is a mean and needn't be a level. Weight in a distant band can pull a mark far out, and the centre too.", "Densities of states are of both spins, and are converged to about 5%, except beside narrow peaks and in dips. Those at the Fermi level are averaged over about 0.1 eV, so beside a steep edge they take in its tail.", "The empty d shell of Cs isn't projected on, though those of Ca, Sr and Ba are. So the other atoms' figures take in part of that weight, and can read up to about a fifth higher than they would beside one of those three.", "The rest of the states lies in shells that aren't named, such as most elements' outer s, or in no orbital, as between the atoms. Most metals' empty p shells aren't projected on, so their neighbours' counts and shares take in part of that weight.", "These states are calculated without spin–orbit coupling, which would split Bi 6p, Cs 5p, Pb 6p and Tl 6p."], "values": {"filled_shells": {"Cs 5p": {"electrons_per_atom": 6.0, "centre_eV": -9.77, "lower_mark_eV": -9.9, "upper_mark_eV": -9.6}, "Tl 6s": {"electrons_per_atom": 1.7, "centre_eV": -5.92, "lower_mark_eV": -7.6, "upper_mark_eV": -1.5}, "Tl 6p": {"electrons_per_atom": 1.6, "centre_eV": null, "lower_mark_eV": null, "upper_mark_eV": -0.8}, "Pb 6s": {"electrons_per_atom": 1.8, "centre_eV": -8.43, "lower_mark_eV": -10.9, "upper_mark_eV": -4.0}, "Pb 6p": {"electrons_per_atom": 2.1, "centre_eV": -2.72, "lower_mark_eV": null, "upper_mark_eV": -1.0}, "Bi 6s": {"electrons_per_atom": 1.8, "centre_eV": -10.86, "lower_mark_eV": -12.3, "upper_mark_eV": -6.6}, "Bi 6p": {"electrons_per_atom": 3.4, "centre_eV": -2.36, "lower_mark_eV": -6.5, "upper_mark_eV": -0.7}}, "states_at_the_fermi_level_per_eV_per_atom": 0.29, "mean_states_per_eV_per_atom_in_ranges_from_the_fermi_level": {"−1.5 to 0 eV": 0.48, "−0.3 to 0 eV": 0.21, "0 to 0.3 eV": 0.38, "0 to 1.5 eV": 0.5}, "shares_at_the_fermi_level_percent": {"Bi 6p": 44, "Pb 6p": 23, "Tl 6p": 10, "Pb 6s": 6, "Bi 6s": 5, "Tl 6s": 4, "the rest": 8}, "states_at_the_fermi_level_per_eV_per_atom_of_its_element": {"Tl 6s": 0.054, "Tl 6p": 0.14, "Pb 6s": 0.09, "Pb 6p": 0.33, "Bi 6s": 0.037, "Bi 6p": 0.32}}, "structure": {"cell": {"a": 5.402, "c": 13.393}, "sites": [["Cs", "2a", 0, 0, 0], ["Tl", "2c", 0, 0.5, 0.25], ["Pb", "2d", 0, 0.5, 0.75], ["Bi", "4e", 0, 0, 0.3839]], "relaxed_in": "r²SCAN+rVV10", "starting_structure": "a calculated one from the Alexandria database"}, "ground_state": {"method": "r²SCAN+rVV10", "program": "our DFT code", "energy_above_hull_meV_per_atom": 0, "magnetic_order": "none"}, "notes_on_the_results": {"notes": ["Part of Tl 6p lies far down, among the s bands, which pull its lower mark down to −11.1 eV, and can pull its centre too, which comes out at −3.32 eV, so neither is given as a value.", "Part of Pb 6p lies far down, among the s bands, which pull its lower mark down to −8.6 eV, so that isn't given as a value.", "Within 1.5 eV of the Fermi level the density of states, per eV and atom and averaged over about 0.1 eV, is highest (1.27) at +1.40 eV. Within 1.5 eV of the Fermi level it is lowest (0.20) at −0.15 eV."]}, "run_times": {"this_property": ["Our DFT code, r²SCAN+rVV10 single point with density of states (5 atoms, 7×7×7 k-mesh, 13×13×13 k-mesh for the density of states): 24 s on 16 vCPUs (Intel Xeon)."]}}